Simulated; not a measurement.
{"formula": "LaAu5In", "space_group": "I-4m2", "property": "plasma frequency and Fermi velocity", "method": {"name": "r²SCAN", "program": "The DFT code and BoltzTraP2 26.3.1", "known_error": "In our tests on 28 metals, its plasma frequencies missed the measured ones by 13% in the median and were mostly too high, most of all in the magnets Fe and FeSn, at 1.7 and 2.6 times the measured."}, "notes": ["BoltzTraP2 interpolated the bands from 943 irreducible k-points. The sums over the Fermi surface are at 300 K, without spin–orbit coupling. The plasma frequency is Drude's, unscreened. All electrons are taken to have one mean free path λ, which isn't calculated. Correlations that make electrons heavier are left out."], "values": {"plasma_frequency_eV": 4.65, "rms_fermi_velocity_1e5_m_per_s": 6.19, "resistivity_times_mean_free_path_1e-16_ohm_m2": 15.2, "lowest_plasma_frequency_eV": 4.49, "highest_plasma_frequency_eV": 4.95, "resistivity_times_mean_free_path_along_best_axis_1e-16_ohm_m2": 14.2, "resistivity_times_mean_free_path_along_worst_axis_1e-16_ohm_m2": 15.7}, "structure": {"cell": {"a": 7.246, "c": 5.486}, "sites": [["La", "2a", 0, 0, 0], ["Au", "2c", 0, 0.5, 0.25], ["Au", "8g", 0.3064, 0.3064, 0], ["In", "2d", 0, 0.5, 0.75]], "relaxed_in": "r²SCAN", "starting_structure": "a calculated one, made by putting other elements into a structure from the Materials Project or the Crystallography Open Database and relaxing it with the learned potential PET-OMat"}, "ground_state": {"method": "r²SCAN", "program": "dft", "energy_above_hull_meV_per_atom": 0, "magnetic_order": "none"}, "notes_on_the_results": {"notes": ["The plasma frequency is 4.49 eV in the ab plane and 4.95 along c, with a root mean square of 4.65. On their own k-mesh, these sums have 0.44 states per eV and atom at the Fermi level.", "The resistivity times λ is 15.7 × 10⁻¹⁶ Ω m² in the ab plane and 14.2 along c, with a harmonic mean of 15.2."]}, "run_times": {"this_property": ["r²SCAN single point with band energies, 2 runs (7 atoms, 7×7×7 k-mesh): 17 s (bands at 60 k-points) and 27 s (bands at 150 k-points) on 4 vCPUs (AMD EPYC).", "r²SCAN single point with band energies, 5 runs (7 atoms, 7×7×7 k-mesh): from 13 s (bands at 351 k-points) to 26 s (bands at 943 k-points) on 16 vCPUs (AMD EPYC), summing to 99 s.", "BoltzTraP2, band interpolation and Boltzmann transport, 4 runs (7 atoms, 4 bands): from 8 s (60 irreducible k-points) to 17 s (943 irreducible k-points) on 4 vCPUs (AMD EPYC), summing to 43 s.", "Together these used 32 vCPU-minutes."]}}